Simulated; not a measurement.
{"formula": "V4GaC2S", "space_group": "P-6m2", "property": "orbital make-up of the electronic states", "method": {"name": "r²SCAN, with Löwdin's projections of the states", "program": "our DFT code", "known_error": "In our tests on 61 crystals, our DFT code and VASP agreed within 0.05 eV on a centre and 1 point on a share nine times in ten, but another choice of orbitals often changes a share by 10 to 60% of itself, and typically moves a centre by 0.1 eV, or by 0.3 for an early metal's d and 0.7 for a metal's p."}, "notes": ["Our DFT code projects the states on free atoms' orbitals, made orthogonal by Löwdin's method, and our own script averages over energy, so counts and shares are approximate.", "A shell's centre is the mean energy of the middle 80% of its filled states, over all its element's atoms, and its marks are the means around their 10% and 90% points. Its count includes its share of the bonds, so a formally empty shell has one too.", "Energies are from the Fermi level, and states are counted down to −17 eV. A shell may have gaps between its marks, so its centre is a mean and needn't be a level. Weight in a distant band can pull a mark far out, and the centre too.", "Densities of states are of both spins, and are converged to about 5%, except beside narrow peaks and in dips. Those at the Fermi level are averaged over about 0.1 eV, so beside a steep edge they take in its tail.", "The rest of the states lies in shells that aren't named, such as most elements' outer s, or in no orbital, as between the atoms. Most metals' empty p shells aren't projected on, so their neighbours' counts and shares take in part of that weight."], "structure": {"cell": {"a": 3.018, "c": 11.665}, "sites": [["V", "2g", 0, 0, 0.359], ["V", "2h", "1/3", "2/3", 0.1778], ["Ga", "1a", 0, 0, 0], ["C", "2i", "2/3", "1/3", 0.2643], ["S", "1d", "1/3", "2/3", 0.5]], "relaxed_in": "r²SCAN", "starting_structure": "a calculated one from the Open Quantum Materials Database"}, "values": {"filled_shells": {"V 3d": {"electrons_per_atom": 3.9, "centre_eV": -2.96, "lower_mark_eV": -7.3, "upper_mark_eV": -0.4}, "Ga 4s": {"electrons_per_atom": 1.2, "centre_eV": -6.51, "lower_mark_eV": -9.3, "upper_mark_eV": -3.4}, "Ga 4p": {"electrons_per_atom": 2.3, "centre_eV": -3.3, "lower_mark_eV": -7.9, "upper_mark_eV": -1.3}, "C 2p": {"electrons_per_atom": 3.3, "centre_eV": -4.73, "lower_mark_eV": -6.4, "upper_mark_eV": -3.6}, "S 3p": {"electrons_per_atom": 4.5, "centre_eV": -5.98, "lower_mark_eV": -8.2, "upper_mark_eV": -3.2}}, "states_at_the_fermi_level_per_eV_per_atom": 0.65, "mean_states_per_eV_per_atom_in_ranges_from_the_fermi_level": {"−1.5 to 0 eV": 0.41, "−0.3 to 0 eV": 0.57, "0 to 0.3 eV": 0.58, "0 to 1.5 eV": 1.06}, "shares_at_the_fermi_level_percent": {"V 3d": 90, "Ga 4p": 3, "C 2p": 2, "S 3p": 2, "the rest": 3}, "states_at_the_fermi_level_per_eV_per_atom_of_its_element": {"V 3d": 1.18, "Ga 4s": 0.017, "Ga 4p": 0.14, "C 2p": 0.059, "S 3p": 0.099}}, "ground_state": {"method": "r²SCAN", "program": "our DFT code", "energy_above_hull_meV_per_atom": 73, "magnetic_order": "none"}, "notes_on_the_results": {"notes": ["Within 1.5 eV of the Fermi level the density of states, per eV and atom and averaged over about 0.1 eV, is highest (1.63) at +1.25 eV. Within 1.5 eV of the Fermi level it is lowest (0.28) at −0.95 eV."]}, "run_times": {"this_property": ["Our DFT code, r²SCAN single point with density of states (8 atoms, 588 k-points, 3,750-point k-mesh for the density of states): 35 s on 4 vCPUs (AMD EPYC)."]}}